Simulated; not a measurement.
{"material": "amorphous SiO₂/largely crystalline HfO₂ with an oxide layer of Al, at 10.9×10¹⁴ cations/cm²", "family": "thinner and thicker dipole layers between amorphous silica and largely crystalline hafnia", "design": {"dopant": "Al", "codopant": null, "share": 50, "cations": 12}, "added_cations_1e14_per_cm2": {"Al": 10.88}, "method": "Learned potentials made this structure. NEP89 quenched the two films, and PET-MAD relaxed them, and then, with every mass set to 25 u, melted the middle of the stack at 5000 K, held it at 3200 K for 4.5 ps, cooled it to 1400 K in 9 ps and then to 100 K, and relaxed it. r²SCAN at 500 eV (PAW, Γ point, dipole correction) then relaxed it for up to 12 steps, towards 0.12 eV/Å. Atoms tagged 0 stayed where the potentials put them, and those tagged 2 moved as one body. The undoped stacks' and crystalline oxides' values were calculated beforehand in the DFT code, with the same PAW files. A threshold shift is the vacuum step of a blank, which is the same stack with a layer of HfO₂, less this stack's. The blank's layer has as many cations as this one. What HSE06 adds to the blank is taken from a blank with eight. No cell was tested for whether bonds still join the silica to the hafnia.", "check_against_measurements": "At this dose the method failed its check. With La, Al and Y, mean shifts from the blank were 0.37 V off, where predicting no shift gives 0.29, though the three came out in the measured order. From the stack with no layer, which wasn't the check's zero, they were 0.20 V off. The measured values were interpolated or scaled from other doses, and the other elements and quantities are unchecked at this one. Measured with Al alone, in other stacks: +40 mV for each 10¹⁴/cm² (Suarez-Segovia et al., IEEE Electron Device Letters), and +0.12 V for 0.56 nm of its oxide (Zheng et al., IEEE Transactions on Electron Devices, 2022).", "limits": "There is no silicon channel, gate metal or fixed charge, and the layer was put at the interface by hand. The potentials have no explicit long-range electrostatics. PET-MAD's energies favour large dipoles more than r²SCAN's do, so it probably exaggerates differences between layers. The slab's free faces can set its gap. The melt's height is fixed by an assumed volume for each oxide, which the added thickness mostly repeats.", "note": "This is one small glass. Its step scatters from glass to glass by 0.6 to 1.2 V, depending on the layer, so only the mean of many is a prediction. A state's shares are as the DFT code divides it among the atoms, and another division would give other shares.", "zero_of_the_shifts": "The blank only adds HfO₂ to HfO₂, which should shift nothing, yet its vacuum step lies 0.41 ± 0.05 V from that of the stack with no layer, for an unknown cause. So the zero of these shifts is unsure by about that much, and those from the blank were mostly more negative than the measured ones.", "threshold_shift_of_all_cells_V": {"mean": 0.295, "standard_error": 0.088, "cells": 125, "mean_from_the_stack_with_no_layer": 0.718}, "r2SCAN": {"vacuum_step_hafnia_less_silica_eV": 0.014, "slab_gap_eV": 4.098, "highest_filled_state_shares": {"Si": 0.0, "O": 0.96, "Hf": 0.04, "Al": 0.0}, "lowest_empty_state_shares": {"Si": 0.16, "O": 0.63, "Hf": 0.13, "Al": 0.09}, "threshold_shift_V": -1.767, "largest_force_left_eV_per_angstrom": 0.07, "dopants": {"Al": {"effective_coordination_number": 4.12, "oxygen_bond_angstrom": 1.79, "share_of_its_oxygens_on_Si": 0.41, "share_of_its_oxygens_on_Hf": 0.66}}, "Si_O_Si_bridges": 39, "oxygens_on_one_Si": 19, "O_O_bonds": 0}, "structure_from_the_learned_potentials": {"cell_angstrom": [10.5, 10.5, 29.0], "elements": "Si O O O O O O O O O Si O Si O O Si Si Si O O O O Si O O O O O Si O O Si O O O Si Si O O O O O O O O Si O Si O O Si Si Si O Si Si Si Si O O Si O O Si O O O Si O O Si O O O Hf Hf Hf O O Hf Hf O O O O Hf O O O Hf O O Hf O O O Hf O O Hf Hf Hf O Hf O O O O Hf O Hf O O O Hf Hf O O O O Hf O Hf O Hf O O O O Hf O O O O O O O Hf O O O O Hf Hf O O O O Al Al O Al O Al O Al O Al Al Al O Al O Al Al O O O O Al O O O O", "tags": "101111111000101100001001001001001111110001001000101111111000110011000111211211111111222211121212121221211221222221112122212122121222112111211222111111111111111111111111111111", "positions_angstrom": [[5.837, 5.989, 11.972], [1.604, 3.578, 8.478], [8.961, 1.626, 9.561], [1.165, 8.856, 14.006], [4.73, 6.972, 12.545], [8.393, 9.752, 9.779], [7.02, 2.872, 10.768], [5.48, 5.212, 10.585], [5.384, 9.229, 10.746], [5.848, 6.997, 8.841], [1.526, 3.075, 6.945], [8.261, 9.441, 5.214], [8.622, 2.911, 10.517], [1.726, 1.472, 6.88], [9.44, 5.932, 12.171], [1.908, 6.514, 10.543], [8.939, 3.014, 5.86], [4.393, 4.19, 6.887], [9.164, 0.213, 7.337], [5.529, 4.785, 5.829], [3.966, 0.823, 10.456], [5.599, 0.946, 6.043], [9.341, 0.075, 5.72], [1.674, 7.132, 12.008], [7.541, 5.536, 7.399], [2.897, 3.779, 6.282], [4.995, 9.361, 17.431], [0.413, 10.182, 5.458], [8.28, 0.438, 8.658], [0.293, 2.148, 13.707], [4.138, 5.215, 8.12], [7.196, 8.347, 5.846], [1.414, 4.991, 10.579], [4.684, 1.947, 12.658], [0.516, 9.893, 9.989], [9.66, 9.764, 10.819], [1.508, 8.921, 9.197], [6.295, 4.683, 12.831], [1.435, 9.415, 7.698], [3.192, 10.084, 5.81], [8.231, 4.339, 5.157], [9.926, 0.382, 11.974], [5.116, 2.912, 7.583], [6.744, 0.899, 8.373], [8.38, 6.724, 9.627], [7.1, 5.345, 5.839], [7.702, 2.66, 6.884], [7.386, 6.855, 8.342], [2.966, 9.085, 9.813], [7.171, 6.848, 5.159], [0.729, 3.729, 9.862], [4.71, 5.991, 9.384], [0.593, 1.52, 12.195], [9.612, 3.988, 9.716], [4.346, 9.91, 9.687], [8.606, 6.95, 11.215], [3.653, 0.838, 12.044], [1.708, 10.411, 6.441], [7.702, 8.119, 7.376], [9.097, 1.572, 5.069], [5.444, 9.35, 15.752], [5.681, 3.63, 19.394], [4.488, 10.1, 8.039], [6.295, 1.896, 7.181], [1.075, 7.372, 9.423], [2.092, 0.926, 12.447], [5.653, 8.899, 5.864], [4.717, 10.113, 6.43], [10.487, 3.394, 6.371], [0.114, 7.19, 15.598], [2.025, 4.416, 14.824], [3.445, 6.615, 10.107], [4.666, 6.083, 23.931], [8.976, 5.884, 20.082], [0.354, 4.444, 19.548], [6.105, 9.586, 22.405], [0.29, 6.906, 13.356], [2.638, 5.81, 15.311], [2.35, 0.352, 15.496], [4.818, 2.499, 15.01], [9.212, 7.766, 20.139], [4.113, 2.397, 16.953], [4.06, 7.87, 19.69], [1.041, 3.591, 15.815], [2.225, 6.085, 23.88], [0.855, 2.585, 22.399], [9.917, 9.585, 23.931], [4.99, 0.836, 22.113], [6.17, 6.252, 20.271], [3.499, 0.392, 17.357], [2.242, 4.31, 18.849], [10.239, 7.835, 22.117], [0.653, 1.584, 15.914], [4.992, 7.834, 22.118], [8.928, 3.372, 19.373], [10.241, 4.336, 22.115], [8.465, 9.767, 17.689], [2.225, 2.585, 23.872], [8.858, 4.228, 14.758], [8.771, 4.333, 23.508], [6.108, 2.585, 22.409], [3.852, 3.199, 18.784], [9.917, 6.084, 23.931], [2.17, 7.952, 19.595], [1.545, 1.45, 17.641], [4.991, 4.334, 22.117], [2.266, 0.832, 21.918], [3.454, 1.347, 19.273], [0.856, 6.086, 22.405], [2.225, 9.588, 23.878], [3.518, 4.332, 23.505], [7.476, 2.588, 23.887], [7.519, 4.33, 21.924], [2.32, 9.683, 18.483], [7.354, 4.784, 19.329], [5.784, 7.649, 18.788], [7.518, 0.84, 21.924], [0.825, 2.563, 20.274], [7.518, 7.834, 21.923], [4.666, 9.584, 23.929], [3.519, 0.833, 23.503], [5.61, 4.258, 15.591], [6.105, 6.084, 22.407], [9.549, 2.41, 16.863], [3.52, 7.833, 23.506], [7.475, 9.588, 23.878], [7.568, 8.759, 19.291], [2.268, 4.336, 21.919], [7.089, 8.875, 16.192], [8.77, 7.834, 23.507], [9.919, 2.583, 23.928], [10.239, 0.834, 22.113], [7.088, 6.202, 15.076], [10.255, 5.172, 17.628], [4.666, 2.582, 23.931], [7.158, 6.4, 17.994], [9.02, 8.225, 14.05], [1.247, 0.707, 19.534], [7.476, 6.086, 23.88], [7.47, 0.884, 17.884], [0.695, 9.32, 20.353], [2.268, 7.834, 21.923], [0.856, 9.585, 22.403], [8.771, 0.834, 23.508], [9.89, 8.024, 18.228], [6.035, 8.832, 14.066], [9.784, 0.495, 18.859], [7.119, 7.038, 11.887], [9.242, 4.12, 16.554], [7.05, 4.404, 14.471], [6.675, 2.63, 14.009], [5.156, 8.672, 12.44], [9.906, 10.242, 16.099], [8.782, 1.924, 18.404], [9.502, 8.293, 11.499], [2.745, 9.549, 14.348], [0.852, 4.894, 13.668], [3.338, 6.965, 16.395], [7.438, 7.878, 14.679], [0.327, 6.813, 17.276], [0.91, 2.47, 10.898], [9.938, 3.745, 13.443], [2.046, 7.136, 17.647], [6.213, 2.884, 12.302], [10.274, 8.886, 15.106], [5.011, 0.417, 15.492], [4.866, 6.523, 17.149], [3.834, 8.494, 15.399], [9.141, 3.062, 12.059], [6.353, 5.563, 16.63], [3.861, 9.877, 12.903], [7.59, 4.24, 17.201], [0.898, 6.364, 20.215], [3.162, 3.382, 14.33]]}, "structure_after_r2SCAN": {"cell_angstrom": [10.5, 10.5, 29.0], "elements": "Si O O O O O O O O O Si O Si O O Si Si Si O O O O Si O O O O O Si O O Si O O O Si Si O O O O O O O O Si O Si O O Si Si Si O Si Si Si Si O O Si O O Si O O O Si O O Si O O O Hf Hf Hf O O Hf Hf O O O O Hf O O O Hf O O Hf O O O Hf O O Hf Hf Hf O Hf O O O O Hf O Hf O O O Hf Hf O O O O Hf O Hf O Hf O O O O Hf O O O O O O O Hf O O O O Hf Hf O O O O Al Al O Al O Al O Al O Al Al Al O Al O Al Al O O O O Al O O O O", "tags": "101111111000101100001001001001001111110001001000101111111000110011000111211211111111222211121212121221211221222221112122212122121222112111211222111111111111111111111111111111", "positions_angstrom": [[5.83, 6.126, 11.914], [1.604, 3.578, 8.478], [8.948, 1.666, 9.508], [1.1, 9.126, 13.787], [4.718, 7.11, 12.47], [8.399, 9.786, 9.808], [6.956, 2.98, 10.582], [5.392, 5.272, 10.593], [5.383, 9.336, 10.685], [5.848, 6.997, 8.841], [1.526, 3.075, 6.945], [8.261, 9.441, 5.214], [8.562, 2.998, 10.374], [1.726, 1.472, 6.88], [9.419, 5.968, 12.146], [1.875, 6.589, 10.49], [8.939, 3.014, 5.86], [4.393, 4.19, 6.887], [9.164, 0.213, 7.337], [5.529, 4.785, 5.829], [3.924, 0.943, 10.338], [5.599, 0.946, 6.043], [9.341, 0.075, 5.72], [1.716, 7.25, 11.938], [7.541, 5.536, 7.399], [2.897, 3.779, 6.282], [4.93, 9.648, 17.233], [0.413, 10.182, 5.458], [8.28, 0.438, 8.658], [0.227, 2.427, 13.546], [4.138, 5.215, 8.12], [7.196, 8.347, 5.846], [1.323, 5.085, 10.517], [4.689, 2.136, 12.492], [0.509, 9.996, 9.976], [9.677, 9.826, 10.834], [1.489, 8.991, 9.214], [6.376, 4.833, 12.715], [1.435, 9.415, 7.698], [3.192, 10.084, 5.81], [8.231, 4.339, 5.157], [9.925, 0.469, 11.97], [5.116, 2.912, 7.583], [6.744, 0.899, 8.373], [8.421, 6.737, 9.585], [7.1, 5.345, 5.839], [7.702, 2.66, 6.884], [7.386, 6.855, 8.342], [2.937, 9.167, 9.844], [7.171, 6.848, 5.159], [0.666, 3.815, 9.79], [4.676, 6.027, 9.364], [0.559, 1.664, 12.135], [9.564, 4.052, 9.547], [4.312, 9.99, 9.666], [8.613, 6.993, 11.17], [3.638, 1.029, 11.927], [1.708, 10.411, 6.441], [7.702, 8.119, 7.376], [9.097, 1.572, 5.069], [5.374, 9.612, 15.569], [5.605, 3.953, 19.153], [4.488, 10.1, 8.039], [6.295, 1.896, 7.181], [1.02, 7.456, 9.399], [2.084, 1.132, 12.376], [5.653, 8.899, 5.864], [4.717, 10.113, 6.43], [10.487, 3.394, 6.371], [0.07, 7.476, 15.368], [2.03, 4.668, 14.608], [3.391, 6.687, 9.995], [4.584, 6.429, 23.644], [8.915, 6.212, 19.822], [0.299, 4.766, 19.303], [6.022, 9.932, 22.118], [0.29, 7.128, 13.257], [2.584, 6.106, 15.054], [2.283, 0.639, 15.289], [4.779, 2.751, 14.822], [9.139, 8.089, 19.88], [4.049, 2.688, 16.732], [3.99, 8.079, 19.404], [1.127, 3.831, 15.648], [2.142, 6.431, 23.593], [0.772, 2.931, 22.113], [9.834, 9.931, 23.644], [4.908, 1.182, 21.827], [6.125, 6.572, 20.016], [3.441, 0.696, 17.15], [2.176, 4.639, 18.584], [10.156, 8.181, 21.83], [0.591, 1.882, 15.716], [4.909, 8.18, 21.831], [8.866, 3.689, 19.137], [10.158, 4.682, 21.828], [8.406, 10.104, 17.454], [2.142, 2.932, 23.586], [8.861, 4.48, 14.57], [8.688, 4.68, 23.222], [6.025, 2.931, 22.123], [3.777, 3.514, 18.55], [9.834, 6.43, 23.644], [2.117, 8.259, 19.354], [1.502, 1.724, 17.426], [4.908, 4.68, 21.83], [2.183, 1.179, 21.631], [3.401, 1.669, 19.052], [0.773, 6.432, 22.118], [2.142, 9.935, 23.591], [3.436, 4.679, 23.219], [7.393, 2.934, 23.6], [7.436, 4.676, 21.637], [2.303, 9.994, 18.297], [7.29, 5.094, 19.112], [5.735, 7.954, 18.531], [7.435, 1.186, 21.638], [0.758, 2.889, 20.0], [7.435, 8.181, 21.636], [4.583, 9.93, 23.642], [3.436, 1.179, 23.216], [5.554, 4.511, 15.392], [6.022, 6.43, 22.12], [9.513, 2.724, 16.664], [3.437, 8.179, 23.22], [7.392, 9.934, 23.591], [7.497, 9.088, 19.034], [2.186, 4.682, 21.632], [7.014, 9.142, 16.021], [8.687, 8.18, 23.22], [9.836, 2.93, 23.642], [10.156, 1.18, 21.826], [7.055, 6.438, 14.88], [10.204, 5.479, 17.379], [4.583, 2.928, 23.645], [7.093, 6.688, 17.754], [8.924, 8.497, 13.873], [1.186, 1.023, 19.31], [7.393, 6.432, 23.593], [7.401, 1.217, 17.633], [0.601, 9.638, 20.076], [2.185, 8.18, 21.636], [0.773, 9.931, 22.116], [8.688, 1.18, 23.221], [9.806, 8.335, 17.958], [5.966, 9.05, 13.92], [9.716, 0.815, 18.613], [7.112, 7.162, 11.762], [9.185, 4.419, 16.357], [7.059, 4.578, 14.374], [6.678, 2.799, 13.9], [5.081, 8.82, 12.36], [9.836, 10.542, 15.853], [8.712, 2.239, 18.184], [9.58, 8.306, 11.449], [2.668, 9.827, 14.176], [0.84, 5.11, 13.485], [3.265, 7.245, 16.172], [7.375, 8.118, 14.539], [0.258, 7.123, 17.054], [0.822, 2.56, 10.808], [9.872, 4.075, 13.174], [1.97, 7.45, 17.396], [6.254, 3.047, 12.182], [10.192, 9.186, 14.868], [4.946, 0.672, 15.278], [4.801, 6.808, 16.895], [3.751, 8.771, 15.209], [9.023, 3.219, 11.913], [6.273, 5.837, 16.414], [3.82, 10.065, 12.756], [7.532, 4.527, 16.953], [0.82, 6.696, 19.939], [3.182, 3.68, 14.056]]}, "run_times": ["melt and quench of 2 cells with the learned potential PET-MAD, 64 runs (174 atoms): 3,056 to 6,190 s each on 4 vCPUs (AMD EPYC).", "r²SCAN relaxation, 128 runs (174 atoms): 103 to 1,002 s each on 16 vCPUs (AMD EPYC, Intel Xeon).", "HSE06 single point, 4 runs (174 atoms): 357 to 930 s each on 16 vCPUs (AMD EPYC, Intel Xeon)."]}